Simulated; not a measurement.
{"film": "amorphous In–Ga–Zn oxide (In:Ga:Zn = 3:1:2)", "defect": "one H in an oxygen vacancy", "method": "Plane-wave PAW DFT in VASP 6.6.1, with the potentials In_d, Ga_d_GW, Zn, O and H, at 450 eV, in a periodic amorphous cell of about 72 metal atoms, made self-consistent at the one k-point (¼, ¼, ¼). Each run begins with a rough one in PBEsol, which in a charged cell gives a BRMIX warning, as it starts from neutral atoms. Every run is a single point at a structure that r²SCAN relaxed in our DFT code, in a cell that a learned potential had quenched. A defect's structure is a minimum from a search about one site. It needn't be the lowest there, nor its charge the stable one. The cell has one defect for about 100 O, and a uniform background cancels any charge. Its O are matched to the perfect film's by the least movement, which also names any vacant site, and a distance from the defect is from the nearest of that site and its H. r²SCAN and LAK are meta-GGAs, and HSE06 is a screened hybrid. A shift is a core electron's binding energy, as XPS sees it, less its element's mean in the perfect cell. An initial-state shift has no hole, and is that of the depth of r²SCAN's 1s level, for the metals too. A shift with the hole comes from the cost in total energy of taking an electron from one atom's O 1s, In 3d, Ga 2p or Zn 2p shell and out of the cell, while the valence electrons relax, without spin, and the atoms and the other core electrons are held. That cost less the 1s level's depth is set against its mean over eight O, or two atoms of that metal, drawn at random from the perfect cell, and the difference is added to the initial-state shift. A defect's cell is aligned with the perfect one on the levels of the half of the atoms that lie furthest from the defect. The atoms described are any hydroxyl's O, the nearest metal to any H on metal and, where electrons are trapped, the nearby metal or pair of metals whose spheres gain most s electrons in r²SCAN. Beside an H, those must also match the metals that hold the electrons in our DFT code. If that leaves no O or no metal, the most changed one is added, which is that within 4 Å whose 1s level the defect moves most, up or down. In, Ga and Zn count as bonded to O within 2.65, 2.35 and 2.5 Å, and to H within 2.45, 2.2 and 2.25, and H to O within 1.3.", "film's_making": "The film is modelled by 7 cubic, periodic and stoichiometric cells of 168 atoms, with no surface and no hydrogen of their own. A learned potential cooled each from a melt, at 10 K/ps from 1,900 to 700 K, at no pressure. 1 more of this film's cells was dropped for beginning to crystallise. r²SCAN relaxed the cells to zero pressure, though a cube keeps a shear stress of about 1 GPa, and aged them: it put a vacancy (neutral, and +2) or a proton at each O, or a hydride beside each metal atom, relaxed, undid that and relaxed again, and kept any form that was over 0.04 eV lower with no O–O or metal–metal bond. A wider search can still find lower ones. A sputtered or ALD film isn't made so, and its structure may differ.", "known_errors": "An initial-state shift can have the wrong sign beside a defect: in our first 450 or so defects, r²SCAN's hole added 0.4 to 1.0 eV at a hydroxyl, and took 0.3 to 1.0 eV from a metal with trapped electrons, 0.2 ± 0.1 from a hydride's metal and 0.1 ± 0.2 from an O beside a vacancy. Beside a charged defect that was alone, with no free carriers, the shifts would be roughly 0.2 eV higher for each positive charge and lower for each negative one, which can be 100% of them, and that isn't added. The few drawn atoms leave the zero of the shifts with a hole unsure by about 0.04 eV, or 8% of a shift of 0.5 eV. In five defects' cells, a cutoff of 600 eV or four k-points moved r²SCAN's shifts by at most 0.01 eV, or 2% of their mean size. Between gases, such shifts were within about 5% of those of PySCF with all electrons, though each metal had only two or three gases. No larger cell was tried, and no second code has repeated a film.", "lab_check": "Against hydroxyls' measured O 1s shifts in eight crystalline hydroxides and oxyhydroxides, r²SCAN's were 14% (0.16 eV) off on average, mostly too small, which passes our bar of 25%. LAK's and HSE06's were 12% off. In amorphous InGaZnO₄, ZnGa₂O₄ and ZnAl₂O₄, seven separations of O 1s from a metal's line, less the same in that metal's own oxide, were 92% (0.23 eV) off in r²SCAN, which misses that bar, though the sources themselves scatter by 0.1 to 0.3 eV. The shifts of metal–metal bonds in GaSe and InSe had the right sign and were 33% too small, but are too few for a test. No shift at a vacancy or a hydride was checked.", "series": "XPS shifts: single H atoms in oxygen vacancies in amorphous In–Ga–Zn oxide (In:Ga:Zn = 3:1:2)", "cell": {"name": "cell 5, site 79", "atoms_with_no_defect": "In36 Ga12 Zn24 O96", "side_Å": 13.01, "film's_density_g/cm³": 6.19}, "charge": "+1", "hydrogen_is": "H on metal", "metals_about_the_vacant_site_in_the_perfect_film": "InZn3", "atoms_within_4_Å_of_the_defect_or_described_below,_by_their_numbers_in_this_cell,_xyz_in_Å": "the vacant site: 0.32 0.08 -0.04; H 167: 0.00 0.00 0.00; In 8: -1.24 1.10 0.83; Zn 69: 0.52 -1.41 1.25; Zn 65: -0.62 -1.29 -1.79; Zn 61: 2.00 1.50 1.19; O 159: 0.26 -2.52 -0.57; O 147: 2.18 -0.50 1.93; O 143: -1.18 -1.14 2.25; O 83: 0.29 1.66 2.26; O 137: -1.54 0.31 -2.40; O 132: 1.51 2.73 -0.25; O 139: -3.10 0.37 0.14; O 154: -1.47 2.96 -0.12; Zn 62: 3.54 0.17 -1.15; O 110: 3.29 -1.65 -0.57; Ga 45: 0.05 3.44 -1.03; Ga 41: -3.12 -0.17 -1.62; O 161: 0.71 -1.66 -3.21; O 88: -2.67 -2.03 -1.55; O 148: 2.82 0.95 -2.75; In 11: 2.07 -2.73 -1.89; O 153: 1.47 -3.15 1.67; O 74: 3.93 1.52 0.19; In 28: -1.12 0.42 3.79", "atoms": [{"line": "O 1s of atom 159", "is": "the most changed O within 4 Å", "neighbours_(and_how_many_O_each_metal_has)": "Zn at 1.95 Å (4 O), Zn at 2.15 Å (4 O), In at 2.15 Å (5 O), In at 2.26 Å (5 O)", "from_the_defect_Å": 2.6, "in_the_perfect_film": "Zn at 2.02 Å (4 O), In at 2.10 Å (5 O), In at 2.17 Å (5 O), Zn at 2.39 Å (5 O)", "moved_from_there_Å": 0.23, "initial-state_shift_in_r²SCAN_eV": 0.24, "of_which_the_change_from_the_perfect_film_eV": 0.56, "shift_with_the_hole_eV": {"r²SCAN": -0.06, "LAK": -0.08, "HSE06": -0.06}}, {"line": "In 3d of atom 8", "is": "the nearest metal to an H on metal", "neighbours": "O at 2.10, 2.12, 2.17 and 2.33 Å; H at 1.85 Å; nearest metal In at 3.04 Å", "from_the_defect_Å": 1.85, "in_the_perfect_film": "O at 2.09, 2.10, 2.11, 2.18 and 2.34 Å; nearest metal In at 3.04 Å", "moved_from_there_Å": 0.04, "initial-state_shift_in_r²SCAN_eV": 0.37, "of_which_the_change_from_the_perfect_film_eV": 0.37, "shift_with_the_hole_eV": {"r²SCAN": 0.22, "LAK": 0.23, "HSE06": 0.2}}], "other_atoms_within_4_Å": {"columns": "the atom (and its neighbours), its distance from the defect in Å, its initial-state shift in r²SCAN, and the change in that from the perfect film, in eV", "rows": ["Zn 69 (4 O and 1 H, was 5 O) 1.95 0.37 0.54", "Zn 65 (4 O) 2.29 0.53 0.62", "Zn 61 (5 O, was 6 O) 2.53 -0.01 0.33", "O 147 (InGaZn2) 2.77 0.15 0.31", "O 143 (In2Zn) 2.79 0.15 0.11", "O 83 (In3Zn) 2.80 -0.13 0.17", "O 137 (InGaZn) 2.87 0.15 0.23", "O 132 (InGaZn) 2.92 -0.25 0.18", "O 139 (In2Ga) 3.13 0.07 0.08", "O 154 (In2Ga) 3.31 0.10 0.06", "Zn 62 (4 O) 3.41 0.11 0.00", "O 110 (In2Zn) 3.47 0.14 0.02", "Ga 45 (4 O) 3.51 -0.25 0.06", "Ga 41 (4 O) 3.52 0.20 0.25", "O 161 (In3Zn) 3.63 0.25 0.13", "O 88 (GaZn3, was GaZn2) 3.69 0.56 0.43", "O 148 (InGaZn) 3.79 -0.47 0.01", "In 11 (5 O) 3.79 0.32 0.13", "O 153 (In2GaZn) 3.83 0.04 -0.03", "O 74 (In2Zn2) 3.89 0.18 0.04", "In 28 (6 O) 3.97 -0.11 0.08"]}, "initial-state_shifts_in_r²SCAN_of_the_cell's_95_O": {"mean_change_from_the_perfect_film_of_the_14_within_4_Å_eV": 0.16, "greatest_eV": {"here": 0.8, "at_the_same_sites_in_the_perfect_film": 0.76}, "number_over_+0.8_eV": {"here": 0, "at_the_same_sites_in_the_perfect_film": 0}}, "rough_addition_to_the_shifts_beside_the_defect_if_it_were_alone,_with_no_background_or_free_carriers,_as_a_point_charge_in_the_film's_calculated_static_permittivity_eV": 0.18, "mean_seconds_for_one_hole_on_16_vCPUs,_with_the_last_two_starting_from_r²SCAN's_orbitals": {"the start in PBEsol": 231, "r²SCAN": 374, "LAK": 462, "HSE06": 2664}, "run_times": ["r²SCAN ground state, with core levels and field gradients, in VASP, 2 runs (168 atoms): 595 to 627 s each on 16 vCPUs (AMD EPYC, Intel Xeon).", "single points with a core hole in r²SCAN, then LAK, then HSE06, in VASP, 2 runs (168 atoms): 3,200 to 4,266 s each on 16 vCPUs (AMD EPYC, Intel Xeon).", "LAK ground state, with core levels and field gradients, in VASP (168 atoms): 1,166 s on 16 vCPUs (AMD EPYC).", "HSE06 ground state, with core levels and field gradients, in VASP (168 atoms): 2,571 s on 16 vCPUs (Intel Xeon)."]}